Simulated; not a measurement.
{"formula": "Gd3ReO8", "space_group": "P2_1/c", "property": "relaxed structure and formation energy", "method": {"name": "r²SCAN", "program": "dft", "known_error": "On oxides and halides in our tests, it missed measured formation enthalpies by 0.07 eV per atom and volumes by 1% on average. Its competing phases and elements may have used any of our builds. Put on one zero, their energies agreed within 0.13 meV per atom in nine of ten, but about one magnetic run in fifty ended in another state."}, "notes": ["A learned potential took the relaxation's first steps, and DFT finished it. No distortion of lower symmetry was looked for, except any that an order of spins or orbitals brings, so the crystal may be unstable against one.", "The values with spin–orbit coupling rest on a further run, with no atom moved and the spins started along c. All the others leave it out.", "The hull is built from a list of measured and predicted phases of these elements, in the same method. Most of those were relaxed by a learned potential and then loosely by DFT, which in a few left the potential's cell as it was.", "In our tests the cohesive energies of 22 transition metals missed by 0.4 eV per atom on average, and a compound carries its elements' errors in proportion.", "A label such as Gd1 counts that element's sites, in the structure's order.", "The formation energy is relative to ferromagnetic hcp Gd, hcp Re and O₂ molecules.", "The gap in r²SCAN is typically 20 to 30% too narrow, by our tests.", "r²SCAN can choose the wrong magnetic order, or give one to a crystal that really has none."], "caution": "Some of these results are doubtful; see the notes after them.", "values": {"formation_energy_eV_per_atom": -3.067, "energy_above_hull_meV_per_atom": 0, "cohesive_energy_eV_per_atom": 6.59, "band_gap_eV": 2.09, "gap_is_direct": false, "least_direct_gap_eV": 2.14, "density_g_per_cm3": 8.69, "volume_Å3_per_atom": 12.52, "magnetic_order": "antiferromagnetic", "kind_of_order_is_decided_in_this_method": false, "net_moment_μB_per_formula_unit": 0.0, "formation_energy_with_spin_orbit_eV_per_atom": -3.061, "band_gap_with_spin_orbit_eV": 2.03, "dimensions_of_bonding": 3, "is_polar": false, "nearest_neighbours_Å": {"Re–O": 1.8, "Gd–O": 2.21}, "neighbours": {"Gd1": "8 O at 2.32 to 2.61 Å [2 more O at 3.20 to 3.29 Å]", "Gd2 and Gd3": "8 O at 2.21 to 2.59 Å [more O from 3.08 Å]", "Re": "6 O at 1.80 to 1.95 Å [ReO₆ octahedron, angles 84 to 96°]", "O1, O3, O5 and O7": "1 Re at 1.88 to 1.95 Å and 3 Gd at 2.37 to 2.61 Å", "O2": "4 Gd at 2.21 to 2.39 Å", "O4": "4 Gd at 2.26 to 2.40 Å", "O6": "1 Re at 1.84 Å and 2 Gd at 2.28 and 2.31 Å", "O8": "1 Re at 1.80 Å and 2 Gd at 2.58 and 2.59 Å"}, "shortest_distances_of_other_pairs_Å": {"Gd–Re": 3.34, "Gd–Gd": 3.43}, "lowest_mixture_of_other_formulas": [{"formula": "Gd2O3", "space_group": "Ia-3", "share_of_atoms": 0.556, "formation_energy_eV_per_atom": -3.722, "structure_is_from": "the Materials Project"}, {"formula": "GdRe3O12", "space_group": "P6_3/m", "share_of_atoms": 0.444, "formation_energy_eV_per_atom": -2.137, "structure_is_by_analogy": true}], "energy_above_that_mixture_meV_per_atom": -50}, "measured": ["Measured at an unlisted temperature: a = 7.305 Å, b = 6.033 Å, c = 14.605 Å and β = 111.18° (Mujica et al., Zeitschrift für Kristallographie - New Crystal Structures 215, 3, 2000; COD 8103612). The relaxed volume is 0.1% larger. In the measured cell, the relaxed fractional coordinates put every atom within 0.06 Å of its measured place.", "Measured: volume 12.50 Å³/atom (diffraction)."], "structure": {"cell": {"a": 7.292, "b": 6.059, "c": 14.582, "beta": 111.15}, "sites": [["Gd", "4e", 0.0962, 0.2412, 0.2012], ["Gd", "4e", 0.1611, 0.2016, 0.4455], ["Gd", "4e", 0.3939, 0.6892, 0.3334], ["Re", "4e", 0.3211, 0.7452, 0.0903], ["O", "4e", 0.0892, 0.6966, 0.9815], ["O", "4e", 0.1468, 0.0279, 0.8413], ["O", "4e", 0.1688, 0.6505, 0.1693], ["O", "4e", 0.1867, 0.528, 0.827], ["O", "4e", 0.2497, 0.0417, 0.0957], ["O", "4e", 0.3771, 0.051, 0.5895], ["O", "4e", 0.4699, 0.2047, 0.7885], ["O", "4e", 0.4748, 0.699, 0.5205]], "relaxed_in": "r²SCAN", "before_relaxation": {"source": "a measured one from the Crystallography Open Database", "space_group": "P2_1/c", "cell": {"a": 7.305, "b": 6.033, "c": 14.605, "beta": 111.18}, "sites": [["Gd", "4e", 0.0969, 0.2423, 0.2011], ["Gd", "4e", 0.1585, 0.2044, 0.4451], ["Gd", "4e", 0.3925, 0.6915, 0.3319], ["Re", "4e", 0.3219, 0.7448, 0.0893], ["O", "4e", 0.088, 0.7, 0.982], ["O", "4e", 0.149, 0.027, 0.842], ["O", "4e", 0.167, 0.648, 0.169], ["O", "4e", 0.186, 0.525, 0.827], ["O", "4e", 0.249, 0.044, 0.097], ["O", "4e", 0.379, 0.052, 0.59], ["O", "4e", 0.474, 0.203, 0.789], ["O", "4e", 0.476, 0.691, 0.523]]}}, "notes_on_the_results": {"notes": ["Through its 8 O, Gd1 shares faces with 2 Gd, edges with 6 Gd, and corners with 2 Gd and 4 Re. Through its 8 O, Gd2 shares faces with 2 Gd, edges with 3 Gd and 2 Re, and corners with 4 Gd and 2 Re. Through its 8 O, Gd3 shares faces with 2 Gd, edges with 2 Gd and 2 Re, and corners with 6 Gd and 2 Re. Through its 6 O, Re shares edges with 4 Gd, and corners with 8 Gd.", "Learned potentials relaxed some other structures of this formula and put them higher, and DFT didn't calculate them, so one may still be lower. The nearest is in space group Cmcm, and is estimated to lie about 35 meV per atom higher.", "The relaxed crystal is itself among the listed phases, one from the Materials Project, and the Materials Project or the COD lists a sample in its space group.", "The magnetic order is undecided, since the lowest states are too close to rank with confidence.", "The band gap is indirect, from Γ to the zone-boundary point k = (0.5, 0, 0). The least direct gap lies at Γ. Here k is in the reciprocal axes of the conventional cell."]}, "run_times": {"relaxation_and_ground_state": ["The learned potential PET-OMat, first guess at the structure, which DFT may not use (48 atoms): 12 s on 4 vCPUs (AMD EPYC).", "r²SCAN single point, 72 runs (spin-polarised): from 11 s (48 atoms, 18 k-points, light settings) to 73 s (48 atoms, 60 k-points) on 16 vCPUs, summing to 32 min.", "r²SCAN relaxation (48 atoms, 18 k-points, spin-polarised, 7 steps): 39 s on 16 vCPUs (AMD EPYC).", "r²SCAN single point with band energies, 3 runs (48 atoms, spin-polarised): from 39 s (12 k-points, bands at 11 k-points) to 2.5 min (60 k-points, bands at 89 k-points) on 16 vCPUs (AMD EPYC), summing to 5.2 min.", "r²SCAN+SOC single point with band energies (48 atoms, 12 k-points, bands at 11 k-points): 1.9 min on 16 vCPUs (AMD EPYC).", "Together these used 11 vCPU-hours."]}}